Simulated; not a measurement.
{"formula": "K3Y2PuS6", "space_group": "C2/m", "property": "Bader charges", "method": {"name": "r²SCAN+rVV10, with Bader's analysis of the density", "program": "our DFT code", "known_error": "In our tests on over 100 crystals, our DFT code's and VASP's mean charges of an element differed by 0.01 e in the median, and by about 0.3 e at most, in perchlorates, where our DFT code's match a calculation with all the electrons."}, "notes": ["A Bader charge is not an oxidation state: in a salt it's usually smaller, and in an alloy it also counts how the atoms share the space.", "Our own script averages the atoms' charges, and gives any maximum of the density on a bond between two like atoms of a non-metal or metalloid to those atoms.", "The values leave out spin–orbit coupling.", "The remaining notes are on the crystal's structure and ground state.", "A partly filled 5f shell has several states in r²SCAN, and a calculation can end in one that is up to 0.1 eV per atom above the lowest, with another gap and another ranking of the magnetic orders.", "r²SCAN puts the filled 5f levels of plutonium too high and the empty ones too low, so the real gap may be much wider than r²SCAN's.", "With spin–orbit coupling a gap in r²SCAN+rVV10 is usually too narrow, so it needn't be nearer the real one than the gap without.", "r²SCAN+rVV10 can choose the wrong magnetic order, or give one to a crystal that really has none."], "caution": "The crystal's structure or ground state is in some doubt; see the notes after the results.", "structure": {"cell": {"a": 7.053, "b": 12.169, "c": 7.624, "beta": 107.96}, "sites": [["K", "2a", 0, 0, 0], ["K", "4g", 0, 0.3338, 0], ["Y", "4h", 0, 0.1666, 0.5], ["Pu", "2d", 0, 0.5, 0.5], ["S", "4i", 0.2295, 0, 0.7052], ["S", "8j", 0.2378, 0.331, 0.7049]], "relaxed_in": "r²SCAN+rVV10", "starting_structure": "a calculated one from the Alexandria database"}, "values": {"mean_charges_e": {"K": 0.8, "Y": 2.03, "Pu": 1.83, "S": -1.38}, "mean_basin_volumes_Å3": {"K": 20.7, "Y": 14.6, "Pu": 20.6, "S": 33.2}}, "ground_state": {"method": "r²SCAN+rVV10", "program": "our DFT code", "energy_above_hull_meV_per_atom": 1, "magnetic_order": "ferromagnetic", "kind_of_order_is_decided_in_this_method": false}, "notes_on_the_results": {"notes": ["The remaining notes are on the crystal's structure and ground state.", "The ground state's moments on plutonium are the spins alone, without the orbital moments that spin–orbit coupling brings. The real moments on plutonium, and their order, may be quite different, or they may vanish.", "The magnetic order is undecided, since the lowest states are too close to rank with confidence. The spins lie 7.0 Å or more apart and hardly couple, so they would be paramagnetic at all but the lowest temperatures."]}, "run_times": {"this_property": ["Our DFT code, r²SCAN+rVV10 single point with Bader charges (12 atoms, 180 k-points, spin-polarised): 79 s on 16 vCPUs (Intel Xeon)."]}}